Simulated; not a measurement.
{"material": "amorphous Sn₄₈In₃₀Ga₂₂ oxide", "nominal_atomic_percent": {"Ga": 8.03, "In": 10.95, "O": 63.5, "Sn": 17.52}, "how_its_cells_were_made": "The learned potential PET-MAD-S 1.6 cooled 6 melts of about 100 atoms (starting temperature 3500 to 4000 K) at 77 to 88 K/ps, with its pressure corrected to DFT's, to 45% of their starting temperature, and then to 300 K in a few ps. VASP, in r²SCAN+rVV10 without spin, then relaxed each glass's atoms and volume at 0 K. Springs kept the hot anions from pairing. So fast a quench leaves more disorder than a real glass has, and the composition may really crystallise or unmix.", "cell": "Number 4 of 6. One cell's values scatter about the glass's.", "atoms_in_the_cell": {"Ga": 8, "In": 12, "O": 66, "Sn": 18}, "structure": {"method": "A learned potential's quench, last relaxed in r²SCAN+rVV10 by our DFT code.", "cubic_cell_side_angstrom": 10.966, "positions_angstrom": {"Ga": [[2.93, 7.04, 10.16], [8.31, 9.83, 2.1], [1.73, 1.92, 10.51], [1.96, 3.9, 8.01], [9.29, 10.87, 7.61], [1.07, 9.31, 2.75], [3.51, 0.25, 4.88], [4.89, 6.63, 4.64]], "In": [[9.69, 2.79, 2.1], [10.25, 0.1, 0.09], [6.86, 9.94, 5.29], [4.82, 9.5, 2.54], [10.42, 6.09, 8.63], [0.99, 4.74, 0.55], [3.99, 10.13, 10.57], [1.15, 9.52, 8.88], [7.2, 7.03, 2.37], [3.77, 8.65, 7.0], [9.72, 2.86, 9.4], [4.27, 4.07, 10.48]], "O": [[7.0, 5.0, 1.81], [10.68, 9.52, 7.52], [0.96, 7.6, 1.94], [8.93, 4.79, 9.15], [9.15, 8.21, 1.79], [7.45, 0.9, 6.97], [0.26, 4.43, 5.21], [9.45, 7.73, 9.65], [4.34, 0.35, 8.84], [6.37, 7.79, 4.99], [5.43, 3.58, 7.31], [8.73, 8.9, 5.79], [0.2, 4.36, 2.43], [1.59, 0.58, 9.11], [10.69, 1.93, 3.87], [8.49, 6.54, 4.07], [5.23, 2.75, 0.76], [5.64, 4.96, 4.48], [2.68, 0.57, 0.52], [3.85, 5.74, 9.15], [9.32, 3.1, 7.15], [2.58, 3.16, 0.73], [8.03, 9.83, 8.49], [6.85, 7.22, 8.01], [4.63, 2.92, 3.32], [3.01, 8.64, 9.01], [9.82, 5.67, 0.62], [4.95, 7.23, 2.8], [3.16, 2.85, 8.96], [6.73, 9.0, 2.25], [1.13, 5.44, 7.6], [0.76, 3.63, 9.65], [5.17, 0.23, 1.28], [2.93, 5.72, 0.75], [9.84, 0.85, 9.11], [3.96, 1.66, 6.02], [2.99, 4.32, 6.22], [6.85, 1.53, 9.55], [2.84, 8.99, 3.09], [6.19, 4.69, 9.73], [0.34, 6.86, 4.5], [8.26, 10.94, 0.65], [0.38, 9.36, 10.79], [8.24, 10.66, 3.77], [5.59, 9.72, 6.97], [10.96, 1.98, 0.51], [1.3, 2.37, 7.06], [10.05, 0.69, 6.07], [1.77, 7.79, 6.48], [1.0, 6.68, 10.15], [4.44, 6.68, 6.54], [2.71, 0.82, 3.36], [5.07, 10.43, 4.35], [7.17, 6.96, 0.11], [7.54, 2.0, 2.36], [2.71, 10.46, 6.44], [0.45, 9.6, 4.53], [7.29, 5.12, 6.66], [5.94, 9.49, 9.95], [3.03, 6.19, 4.11], [3.57, 8.25, 0.55], [10.68, 10.51, 2.24], [9.78, 6.72, 6.76], [8.47, 3.08, 0.22], [8.76, 3.86, 3.75], [6.54, 2.6, 5.03]], "Sn": [[10.49, 7.59, 0.45], [6.29, 10.93, 8.44], [7.49, 8.25, 9.6], [5.61, 5.57, 7.94], [10.11, 0.08, 4.16], [1.79, 5.88, 5.7], [7.35, 3.01, 6.78], [10.74, 2.61, 5.81], [6.72, 3.61, 3.27], [10.79, 8.3, 5.93], [2.98, 7.09, 2.25], [10.11, 5.39, 3.8], [3.73, 1.75, 1.88], [7.88, 5.05, 10.87], [6.84, 1.5, 0.54], [2.92, 1.16, 7.69], [7.89, 6.98, 6.05], [4.57, 3.43, 5.35]]}}, "density": {"method": "The volume that VASP's r²SCAN+rVV10 gave after the learned potential's quench.", "known_error": "It was 4% from the measured density (root mean square) in 45 oxide glasses and dense films.", "g_per_cm3": 6.46}, "thermal_conductivity": {"method": "Calculated by the harmonic theory of Allen and Feldman, in r²SCAN+rVV10 without spin, by our plane-wave PAW DFT code. That relaxed the cell's atoms again at its volume, to 0.003 eV/Å, and found its force constants by perturbation theory, at 500 eV and Γ. They were interpolated to 4×4×4 wavevectors, with the long-ranged forces of the Born charges. A mode's diffusivity sums its couplings to the others by the heat flux, and we gave that sum's delta function a Gaussian's standard deviation of 1 meV, which is four spacings of the lower half of the modes. The modes have Bose–Einstein statistics, and the structure is frozen at every temperature. Anharmonicity, the long free paths of sound waves, any electrons' heat and a film's interfaces are left out.", "known_error": "It usually reads low, and it failed its check on films. For about 55 bulk oxide glasses at room temperature, it gave a median 0.8 of the measured value, and 0.65 to 1.1 for eight in ten. About a quarter of those were measured as diffusivities, which we multiplied by our own heat capacities. For 19 oxide and nitride films the median was 0.8 too, but that range was 0.5 to 1.6, and it predicted the changes between one laboratory's films no better than assuming none. In–Zn and In–Ga–Zn oxides read 0.45 to 0.75, and no oxide of Hf or Zr could be checked. Other temperatures are nearly unchecked, and the cold values can be much lower still, as Si₃N₄'s was at 100 K.", "at_300_k_w_per_m_k": 0.813, "along_x_y_and_z_at_300_k_w_per_m_k": [0.803, 0.809, 0.827], "by_temperature_w_per_m_k": {"100 K": 0.439, "150 K": 0.586, "200 K": 0.689, "250 K": 0.761, "300 K": 0.813, "400 K": 0.876, "500 K": 0.91, "600 K": 0.931}}, "dielectric_response": {"method": "Perturbation theory in r²SCAN+rVV10 by our DFT code, on a shifted 2×2×2 mesh, with the ions' part from the harmonic modes at Γ. One soft mode can dominate that part in a cell.", "known_error": "These weren't themselves checked against measurements. In 356 oxide cells both constants were a median 2% above those of a method in VASP, whose static constant erred by about 25% against measured oxides. That one was 1.6 to 1.8 times too high for five of nine films with much La or Zr, and only 0.4 to 0.6 of the four highest measured constants, those of Nb₂O₅, SrTa₂O₆, LaLuO₃ and a bismuth borate.", "electronic_dielectric_constant": 4.25, "static_dielectric_constant": 16.1, "mean_born_charges_e": {"Ga": 3.07, "In": 3.35, "O": -2.08, "Sn": 4.04}}, "run_times": ["r²SCAN+rVV10 relaxation, perturbation theory with a field and Allen–Feldman sums in our DFT code (104 atoms): 737 s on 16 vCPUs (AMD EPYC)."]}